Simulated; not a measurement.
{"formula": "Sr3Ag2O4Br2", "space_group": "I4/mmm", "property": "band gap", "method": {"name": "HSE06, without phonons or spin–orbit coupling", "program": "dft", "known_error": "In our tests HSE06 closed several narrow gaps, of up to 0.3 eV, and an optical one of 0.75 eV. A zero can also be false where the real crystal has a lower symmetry."}, "notes": ["The calculation keeps the crystal's symmetry, so it could miss a gap that needs orbitals or charges to order, or atoms to pair."], "caution": "The crystal's structure or ground state is in some doubt; see the notes after the results.", "structure": {"cell": {"a": 4.194, "c": 22.799}, "sites": [["Ag", "4e", 0, 0, 0.4323], ["Sr", "2a", 0, 0, 0], ["Sr", "4e", 0, 0, 0.1459], ["O", "8g", 0, 0.5, 0.0739], ["Br", "4e", 0, 0, 0.2973]], "relaxed_in": "r²SCAN+rVV10", "starting_structure": "a calculated one, made by putting other elements into a structure from the Materials Project or the Crystallography Open Database and relaxing it with the learned potential PET-OMat"}, "values": {"band_gap_eV": 0.0}, "ground_state": {"method": "r²SCAN+rVV10", "program": "dft", "energy_above_hull_meV_per_atom": 0, "band_gap_eV": 0.0, "magnetic_order": "none"}, "notes_on_the_results": {"notes": ["The remaining notes are on the crystal's structure and ground state.", "The crystal's strongest bonds, judged by their lengths, formed layers before its relaxation, and now form a three-dimensional network.", "By the formula's charges, there are holes on its Ag or its anions, which r²SCAN+rVV10 may spread too far. So the real crystal may have moments or a gap, as most other salts with such holes do in our calculations."]}, "run_times": {"this_property": ["HSE06 single point with band energies (11 atoms, 147 k-points, bands at 3 k-points): 36 s on 16 vCPUs (Intel Xeon).", "HSE06 single point (11 atoms, 147 k-points): 33 s on 16 vCPUs (Intel Xeon).", "Together these used 18 vCPU-minutes."]}}